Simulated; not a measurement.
{"series": "Core levels of the products of the adsorption of HI on Ru(0001)", "what_changes": "how the surface is ended", "about": "These values are gathered from the members' own records, and the series may have further members that aren't given here. A pair of members is compared in the methods that have both. The methods disagree on it if two put it in opposite orders, each by more than any stated margin, and it's otherwise too close to tell if one is within that margin. Signs are counted likewise. A percentage is null where the mean size is within the margin. Agreement between methods doesn't show that they're right.", "quantities": [{"quantity": "I 3d5/2 binding energy from the Fermi level, in eV", "methods_and_checks": ["Plane-wave PAW DFT in VASP 6.6.1, as the difference of total energies with and without a core hole, corrected on a surface for the hole's periodic images. Each functional takes the same structure, which r²SCAN+rVV10 in our DFT code relaxed, mostly from a learned potential's proposal. Each element's binding energies are tied to one measured line, so the functionals' agreement on their size shows little, and it's their changes between members that test them. The runs have a frozen core, and on our test molecules r²SCAN's 2p shifts of Al, Si, P and S were on average 6 to 7% larger than all-electron PySCF's, by up to 0.6 eV, and some metals' were off by as large a share or more. A small shift whose initial- and final-state parts nearly cancel can be off by a larger one. A member with unlike atoms of an element gives the sort that its note names. Unless the quantity names an element, that atom can be of another element from one member to the next, as the one that binds comes first. Outside metals each face has its own zero, its vacuum level, so a change of binding energy between faces includes that of their potentials, and spectra wouldn't show it as it stands. Members can differ in their site and coverage, and their own records have the known errors."], "members": [{"member": "bare Ru(0001)", "note": "3d5/2 of I, bonded to 3 Ru of the surface; its sort is unchecked against measurements", "r²SCAN": 619.92, "RPBE": 619.99, "PBEsol": 619.98}, {"member": "Ru(0001), with a quarter layer of O in hcp hollows (2×2)", "note": "3d5/2 of I, bonded to 3 Ru of the surface; its sort is unchecked against measurements", "r²SCAN": 619.7, "RPBE": 619.78, "PBEsol": 619.79}], "agreement": {"margin": 0.1, "all methods": {"on_each_member's_sign": {"agree": 2, "disagree": 0}, "on_each_pair's_order": {"agree": 1, "disagree": 0}}, "RPBE against r²SCAN": {"on_each_member's_sign": {"agree": 2, "disagree": 0}, "on_each_pair's_order": {"agree": 1, "disagree": 0}, "mean_difference": 0.075, "mean_absolute_difference_as_percent_of_the_mean_size": 0.0, "mean_absolute_difference_in_changes_between_members_as_percent_of_their_mean_size": 4.5}, "PBEsol against r²SCAN": {"on_each_member's_sign": {"agree": 2, "disagree": 0}, "on_each_pair's_order": {"agree": 1, "disagree": 0}, "mean_difference": 0.075, "mean_absolute_difference_as_percent_of_the_mean_size": 0.0, "mean_absolute_difference_in_changes_between_members_as_percent_of_their_mean_size": 13.6}}}, {"quantity": "shift from free HI's I bonded to H, in eV", "methods_and_checks": ["Plane-wave PAW DFT in VASP 6.6.1, as the difference of total energies with and without a core hole, corrected on a surface for the hole's periodic images. Each functional takes the same structure, which r²SCAN+rVV10 in our DFT code relaxed, mostly from a learned potential's proposal. Each element's binding energies are tied to one measured line, so the functionals' agreement on their size shows little, and it's their changes between members that test them. The runs have a frozen core, and on our test molecules r²SCAN's 2p shifts of Al, Si, P and S were on average 6 to 7% larger than all-electron PySCF's, by up to 0.6 eV, and some metals' were off by as large a share or more. A small shift whose initial- and final-state parts nearly cancel can be off by a larger one. A member with unlike atoms of an element gives the sort that its note names. Unless the quantity names an element, that atom can be of another element from one member to the next, as the one that binds comes first. Outside metals each face has its own zero, its vacuum level, so a change of binding energy between faces includes that of their potentials, and spectra wouldn't show it as it stands. Members can differ in their site and coverage, and their own records have the known errors."], "members": [{"member": "bare Ru(0001)", "note": "3d5/2 of I, bonded to 3 Ru of the surface; counted from free HI's I bonded to H; its sort is unchecked against measurements", "r²SCAN": -2.6, "RPBE": -2.7, "PBEsol": -2.4}, {"member": "Ru(0001), with a quarter layer of O in hcp hollows (2×2)", "note": "3d5/2 of I, bonded to 3 Ru of the surface; counted from free HI's I bonded to H; its sort is unchecked against measurements", "r²SCAN": -2.65, "RPBE": -2.76, "PBEsol": -2.46}], "agreement": {"margin": 0.1, "all methods": {"on_each_member's_sign": {"agree": 2, "disagree": 0}, "on_each_pair's_order": {"agree": 0, "disagree": 0, "too_close_to_tell": 1}}, "RPBE against r²SCAN": {"on_each_member's_sign": {"agree": 2, "disagree": 0}, "on_each_pair's_order": {"agree": 0, "disagree": 0, "too_close_to_tell": 1}, "mean_difference": -0.105, "mean_absolute_difference_as_percent_of_the_mean_size": 4.0, "mean_absolute_difference_in_changes_between_members_as_percent_of_their_mean_size": null}, "PBEsol against r²SCAN": {"on_each_member's_sign": {"agree": 2, "disagree": 0}, "on_each_pair's_order": {"agree": 0, "disagree": 0, "too_close_to_tell": 1}, "mean_difference": 0.195, "mean_absolute_difference_as_percent_of_the_mean_size": 7.4, "mean_absolute_difference_in_changes_between_members_as_percent_of_their_mean_size": null}}}, {"quantity": "shift from the substrate's own line, of a surface atom that the species has changed, in eV", "methods_and_checks": ["Plane-wave PAW DFT in VASP 6.6.1, as the difference of total energies with and without a core hole, corrected on a surface for the hole's periodic images. Each functional takes the same structure, which r²SCAN+rVV10 in our DFT code relaxed, mostly from a learned potential's proposal. Each element's binding energies are tied to one measured line, so the functionals' agreement on their size shows little, and it's their changes between members that test them. The runs have a frozen core, and on our test molecules r²SCAN's 2p shifts of Al, Si, P and S were on average 6 to 7% larger than all-electron PySCF's, by up to 0.6 eV, and some metals' were off by as large a share or more. A small shift whose initial- and final-state parts nearly cancel can be off by a larger one. A member with unlike atoms of an element gives the sort that its note names. Unless the quantity names an element, that atom can be of another element from one member to the next, as the one that binds comes first. Outside metals each face has its own zero, its vacuum level, so a change of binding energy between faces includes that of their potentials, and spectra wouldn't show it as it stands. Members can differ in their site and coverage, and their own records have the known errors."], "members": [{"member": "bare Ru(0001)", "note": "3d5/2 of surface Ru bonded to 9 Ru, and to I of the species; its sort is unchecked against measurements", "r²SCAN": -0.3, "RPBE": -0.28, "PBEsol": -0.26}, {"member": "Ru(0001), with a quarter layer of O in hcp hollows (2×2)", "note": "3d5/2 of surface Ru bonded to O and 9 Ru, and to I of the species; its sort is unchecked against measurements", "r²SCAN": 0.16, "RPBE": 0.15, "PBEsol": 0.16}], "agreement": {"margin": 0.1, "all methods": {"on_each_member's_sign": {"agree": 2, "disagree": 0}, "on_each_pair's_order": {"agree": 1, "disagree": 0}}, "RPBE against r²SCAN": {"on_each_member's_sign": {"agree": 2, "disagree": 0}, "on_each_pair's_order": {"agree": 1, "disagree": 0}, "mean_difference": 0.005, "mean_absolute_difference_as_percent_of_the_mean_size": 6.5, "mean_absolute_difference_in_changes_between_members_as_percent_of_their_mean_size": 6.5}, "PBEsol against r²SCAN": {"on_each_member's_sign": {"agree": 2, "disagree": 0}, "on_each_pair's_order": {"agree": 1, "disagree": 0}, "mean_difference": 0.02, "mean_absolute_difference_as_percent_of_the_mean_size": 8.7, "mean_absolute_difference_in_changes_between_members_as_percent_of_their_mean_size": 8.7}}}]}